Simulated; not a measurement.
{"formula": "CsBaNpO4", "space_group": "I4mm", "property": "refractive index and optical absorption", "method": {"name": "r²SCAN by independent particles, moved to HSE06's gap, without excitons, local fields, phonons or spin–orbit coupling", "program": "dft", "known_error": "We have no test on magnets, and in our tests on 54 other crystals with direct gaps over 1.2 eV, it missed the refractive index measured below the gap by 3% on average."}, "notes": ["Spin–orbit coupling, which is left out, splits a partly filled f shell, and may change the gap and this spectrum markedly.", "The onsets share the error of HSE06's gap. We have no test on such magnets, and in our tests on four magnetic dioxides of actinides HSE06 missed the measured gap by 0.3 eV on average.", "Coordinates of k are in the reciprocal axes of the conventional cell.", "The remaining notes are on the crystal's structure and ground state.", "A partly filled 5f shell has several states in r²SCAN, and a calculation can end in one that is up to 0.1 eV per atom above the lowest, with another gap and another ranking of the magnetic orders.", "The ground state's moments on neptunium are the spins alone, without the orbital moments that spin–orbit coupling brings. The real moments on neptunium, and their order, may be quite different, or they may vanish.", "r²SCAN puts the filled 5f levels of neptunium too high and the empty ones too low, so the real gap may be much wider than r²SCAN's, as it was by 1.5 to 2 eV in our tests of three dioxides.", "With spin–orbit coupling a gap in r²SCAN is usually too narrow, so it needn't be nearer the real one than the gap without.", "r²SCAN can choose the wrong magnetic order, or give one to a crystal that really has none."], "caution": "Some of these results are doubtful; see the notes after them.", "values": {"refractive_index_at_long_wavelengths": 1.91, "electronic_permittivity": 3.66, "refractive_index_at_589_nm": 1.95, "refractive_index_at_589_nm_by_polarisation": {"across c": 1.93, "along c": 2.01}, "birefringence_at_long_wavelengths": 0.096, "birefringence_at_589_nm": 0.09, "abbe_number": 29, "onset_of_direct_absorption_at_1_per_μm_eV": 3.32, "onset_above_band_gap_eV": 0.54, "onset_of_direct_absorption_at_10_per_μm_eV": 5.66, "direct_absorption_at_589_nm_per_μm": 0, "efficiency_of_an_ideal_solar_cell_0.5_μm_thick_by_direct_absorption_percent": 1.6}, "structure": {"cell": {"a": 4.474, "c": 13.718}, "sites": [["Cs", "2a", 0, 0, 0], ["Ba", "2a", 0, 0, 0.2902], ["Np", "2a", 0, 0, 0.6494], ["O", "2a", 0, 0, 0.504], ["O", "2a", 0, 0, 0.7948], ["O", "4b", 0, 0.5, 0.1657]], "relaxed_in": "r²SCAN", "starting_structure": "a calculated one from the Alexandria database"}, "ground_state": {"method": "r²SCAN", "program": "dft", "energy_above_hull_meV_per_atom": 22, "magnetic_order": "ferromagnetic", "kind_of_order_is_decided_in_this_method": false}, "notes_on_the_results": {"notes": ["Every transition is moved up by 2.11 eV, which makes the least direct gap 3.31 eV, as in HSE06. The band gap in HSE06 is 2.78 eV, and without phonons nothing is absorbed between the two.", "The transition across r²SCAN's least direct gap, at a point near k = (0.19, 0, 0.87), is weak: its Kane energy 2|p|²/m is 0.01 eV, as a mean over polarisations (0.02 across c and 0.00 along c). No transition at that point up to 3.0 eV higher has a mean Kane energy of 1 eV.", "Some polarisation reaches 1 per μm at 3.31 eV, and at 5.01 eV all of them do, a spread of 1.70 eV. By axis, it is first reached at 3.32 eV across c and 3.99 eV along c.", "Up to 10 eV, the mean ε₂, smoothed by 0.1 eV, has peaks of 0.69 at 4.1 eV, 2.4 at 6.8 eV and 5.4 at 8.8 eV.", "Sunlight (AM1.5G) offers 3.2 mA/cm² above the band gap of 2.78 eV, of which a film 500 nm thick on a mirror, with no reflection at its front, absorbs 0.7 by direct transitions. With only the radiative loss of a perfect absorber with that gap, a film's efficiency would be 1.6%. With so indirect a gap a real film also absorbs with a phonon's help, as silicon does, and could be far more efficient. That is as uncertain as the absorption near the edge.", "The shift exceeds the gap that it corrects, so the strength of the absorption near the edge is uncertain. Where that absorption is strong, the index is uncertain too, even at long wavelengths. In a magnet one shift for all transitions is crude, and those within an ion's own shell, which colour many such crystals, are missing. Its magnetic order, with its orbitals, has less symmetry than the given structure, and so adds to any difference between polarisations. Domains, or warmth, would average that part out. With Np, spin–orbit coupling could lower the edge by anything from almost nothing to about 1.2 eV, and no value from this spectrum is corrected for that. If p, d or f levels of Np form a band edge, spin–orbit coupling mixes them, which can brighten a weak or forbidden transition, though not one that parity forbids, and can shrink the spread between polarisations. r²SCAN misplaces the f levels of Np, so the transitions from or to them are unreliable.", "The order of its spins splits polarisations that the given structure makes alike, so the spread of the onsets is unsure, and the birefringence may owe something to that order.", "The remaining notes are on the crystal's structure and ground state.", "The magnetic order is undecided, since an order that lay near or below parallel spins in rougher runs has no final run on this structure.", "A distortion to a lower symmetry strains the crystal by up to 0.2% and shifts atoms by up to 0.05 Å, which is averaged out in the structure that is given."]}, "run_times": {"this_property": ["HSE06 single point with band energies, 2 runs (7 atoms, 60 k-points, bands at 7 k-points, spin-polarised): 2.1 to 2.9 min each on 16 vCPUs (AMD EPYC).", "PBEsol+U single point, 3 runs (7 atoms, 20 k-points, spin-polarised): 7 to 22 s each on 4 vCPUs (Intel Xeon), summing to 43 s.", "PBEsol+U search for the lowest filling of the orbitals (7 atoms, 20 k-points, spin-polarised, light settings): 60 s on 4 vCPUs (Intel Xeon).", "r²SCAN single point with independent-particle optics, 2 runs (7 atoms, 288 k-points, spin-polarised): 2.0 min (1 k-point for the optics, 28 empty bands) and 45 min (45 empty bands, k·p interpolation between the k-points) on 4 vCPUs (Intel Xeon).", "Together these used 4.6 vCPU-hours."]}}